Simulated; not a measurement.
{"step": "Ni(dmap)* → Ni(CH3N(CH3)CH2C(CH3)O)* + H*", "abbreviations": {"dmap": "1-dimethylamino-2-propoxide, C5H12NO"}, "face": "NiAl(110)", "about": "Part of a network of reactions for the thermal atomic layer deposition of NiAl on itself. The slab was cut from the crystal at rev-vdW-DF2's lattice (a = 2.881 Å), and is 6.2 Å thick, with its lowest 50% of atoms held and Al and Ni outermost. In rev-vdW-DF2 it had the lowest surface energy of 8 endings of 5 low-index faces that aren't polar, each in its smallest cell, at chemical potentials midway between those of the film's equilibria with its two neighbouring solids. In rev-vdW-DF2's tests of this slab with Cl, CO and an adatom, a finer k-mesh than the energies' moved an energy of adsorption by up to 0.02 eV (1.2%), a wider cell (where the site was the same) by 0.01 eV (1.1%), and more held layers by 0.04 eV (2.9%), where the percentages are of those energies' mean size.", "method": "Plane-wave PAW DFT in our DFT code. rev-vdW-DF2 made the structures and vibrations, from starts that learned potentials proposed, and r²SCAN+rVV10, optB88-vdW and RPBE are single points on those structures. optB88-vdW is close kin to rev-vdW-DF2, so their agreement shows little, and RPBE has no dispersion, so it binds large fragments too weakly. A star marks what is adsorbed. Each fragment is alone in its cell on a clean face, where a film that grows is crowded and rough. Energies are electronic, with no zero-point energy unless they say so. The slab is Al32Ni32, with its lowest 32 atoms held, in a cell of 0.94 nm² by 25 Å, with a dipole correction. Its k-mesh is 2×2 shifted for structures and 3×3 for energies, which are extrapolated from a Gaussian smearing of 0.2 eV. Each energy had a search for lower electronic states. rev-vdW-DF2's also tested for a magnet, and the other methods have spin only where it found one. Wavenumbers are with the slab held still, so by the reduced mass the stretch of a bond to one of its atoms is too low, by up to about half where that atom is much the lighter. Reactants and products are each at their lowest found, and apart, from runs that aren't among those timed here. Atoms count as bonded within 1.22 times the sum of their covalent radii plus 0.1 Å, and hollows of different stacking aren't told apart.", "search": "The learned potential PET-MAD began 18 scans and 40 guesses with the bonds half made, and refined the lowest, which it also tried at 24 other places. Another learned potential climbed from 32 copies of the lowest tops. DFT tried 2 of the lowest paths, and a lower one may exist. Moves between sites and conformers are taken to be faster than the step. One calculator jumped between all these structures, which is the likely cause of any warning on its trajectory's energy.", "known_errors": ["Against 15 barriers of small molecules on Ru, Rh, Ir and NiAl, derived from measurements (three are those of functionals that match molecular beams, one of them RPBE), the mean absolute error was 0.41 eV (46% of the mean size) in rev-vdW-DF2, 0.50 (55%) in r²SCAN+rVV10, 0.35 (39%) in optB88-vdW and 0.16 (18%) in RPBE. On average rev-vdW-DF2 put the 7 from the gas 0.56 eV (77%) too low, the 5 splittings on the surface 0.29 eV (31%) too low and the 3 recombinations 0.28 eV (22%) too high. In rev-vdW-DF2, 29 differences between them of over 0.2 eV (0.87 on average) were 58% off, and 86% had the right sign. So rev-vdW-DF2 missed our pass mark (0.2 eV and 25%, with differences under 50% off and 85% right in sign). RPBE met it. Trends between faces are barely tested. No measured case had a halogen, a precursor or a large ligand, or was on Mo or a silicide.", "In all 26 whole reactions that were checked against tabulated enthalpies (of metal halides, carbonyls and RuO₄), all four methods put the way from the gaseous precursor to the film too far uphill, by a mean 1.6 to 1.9 eV a molecule (47% to 57% of the mean size). Their spread doesn't show this error, and how it's shared among the steps is unknown.", "A random 162 steps were searched again on PET-MAD alone, about three times as hard and from another seed. In rev-vdW-DF2 its top was over 0.1 eV lower (about 14% of a typical barrier) in 24, and that much higher in 11. Only 10 of the lower ones were converged saddles that lead to the products, and those were at most 0.5 eV lower.", "As a test of the program alone, VASP made r²SCAN+rVV10 single points on the same structures for 1099 steps of smaller fragments without spin. Its barriers differed from our DFT code's by a mean 0.004 eV (0.6% of their mean size), and by at most 0.03."], "outcome": "The top is a saddle that was converged on DFT's forces, with a negative curvature along its mode. DFT relaxations from its two sides gave the structures before and after it. Those could stop at 0.05 eV/Å, so either may be a shelf and no true minimum.", "top_above_the_reactants_eV": {"rev-vdW-DF2": 1.06, "r²SCAN+rVV10": 1.1, "optB88-vdW": 1.15, "RPBE": 1.16, "range": "0.10 eV, 9% of their mean size (0.09 eV without RPBE)"}, "reaction_energy_eV": {"rev-vdW-DF2": 0.75, "r²SCAN+rVV10": 0.73, "optB88-vdW": 0.83, "RPBE": 0.8, "range": "0.10 eV, 13% of their mean size (0.10 eV without RPBE)", "signs": "agree"}, "rates": {"about": "By transition-state theory, at kT/h over the highest in free energy of the top and the two sides, with no tunnelling, diffusion or count of equivalent paths. Where two fragments meet, a constant is per site, and is to be multiplied by both coverages. The adsorbate's atoms vibrate harmonically on a rigid slab, with imaginary modes and those under 50 cm⁻¹ raised to that, which understates the entropy of what is loosely bound.", "°C": [200, 300, 400], "forward": {"rev-vdW-DF2_zero_point_change_to_the_top_eV": -0.19, "rev-vdW-DF2_prefactor_over_the_top_at_300_°C_per_s": "6.4e+12", "log10_rate_constant_per_s": {"rev-vdW-DF2": [3.5, 5.2, 6.4], "r²SCAN+rVV10": [3.1, 4.8, 6.1], "optB88-vdW": [2.5, 4.4, 5.7], "RPBE": [2.5, 4.3, 5.7], "range": [1.0, 0.9, 0.7], "range_without_RPBE": [1.0, 0.8, 0.7]}}, "backward": {"rev-vdW-DF2_zero_point_change_to_the_top_eV": 0.01, "rev-vdW-DF2_prefactor_over_the_top_at_300_°C_per_s": "2.5e+12", "log10_rate_constant_per_s": {"rev-vdW-DF2": [9.0, 9.6, 10.1], "r²SCAN+rVV10": [8.3, 9.1, 9.6], "optB88-vdW": [8.9, 9.5, 9.9], "RPBE": [8.5, 9.2, 9.7], "range": [0.7, 0.5, 0.5], "range_without_RPBE": [0.7, 0.5, 0.5]}}}, "in_rev-vdW-DF2": {"apart": {"Ni(dmap)*": "Ni to 2 Al and 2 Ni; O to 1 Al", "Ni(CH3N(CH3)CH2C(CH3)O)*": "Ni to 2 Al and 2 Ni; O to 1 Al", "H*": "H to 1 Al and 2 Ni"}, "along_the_path": {"before": {"eV_against_the_top_on_the_structures_mesh": -1.01, "parting_C6–H7_Å": 1.11, "bonded": "Ni to 2 Al and 2 Ni; O to 1 Al"}, "top": {"eV_against_the_top_on_the_structures_mesh": 0.0, "parting_C6–H7_Å": 1.6, "bonded": "Ni to 2 Al and 2 Ni; O to 1 Al"}, "after": {"eV_against_the_top_on_the_structures_mesh": -0.25, "parting_C6–H7_Å": 2.39, "bonded": "Ni to 2 Al and 2 Ni; H to 1 Ni; O to 1 Al"}}, "at_the_top": {"bonds_to_the_slab_Å": {"Ni1–Ni(s)": [2.36, 2.39], "Ni1–Al(s)": [2.37, 2.59], "O8–Al(s)": [1.87]}, "own_bonds_Å": {"Ni1–C6": 2.08, "C2–C6": 1.51, "Ni1–H7": 1.58, "C6–O8": 1.37, "C6–C9": 1.53, "Ni1–N12": 2.03, "C9–N12": 1.49, "N12–C13": 1.48, "N12–C17": 1.47}, "bader_charge_e": -0.97, "bader_charges_e": {"Ni1": -0.21, "C2": 0.03, "C6": 0.49, "O8": -1.27, "C9": 0.29, "N12": -0.95, "C13": 0.3, "C17": 0.32}, "work_function_eV": {"clean": 4.89, "with_it": 3.55}, "d_band_centre_of_the_bonded_atoms_when_clean_eV": -1.53, "largest_move_of_a_slab_atom_Å": 0.39, "wavenumbers_cm-1": "784i 49 67 80 110 123 141 168 196 206 239 243 275 286 304 325 360 398 438 469 524 530 724 815 836 908 927 991 1008 1033 1084 1102 1148 1155 1189 1234 1255 1317 1347 1387 1401 1408 1419 1422 1430 1431 1444 1453 1600 2838 2880 2885 2904 2969 2990 2997 2998 3013 3030 3046", "structure_Å": "Ni1 0.00 0.00 1.57; C2 2.77 0.81 3.38; H3 2.47 1.81 3.73; H4 3.52 0.92 2.59; H5 3.26 0.27 4.21; C6 1.59 -0.01 2.91; H7 1.19 1.03 1.75; O8 1.91 -1.17 2.26; C9 0.52 -0.18 3.99; H10 0.87 -0.87 4.80; H11 0.32 0.80 4.45; N12 -0.72 -0.68 3.34; C13 -0.86 -2.15 3.48; H14 -1.70 -2.49 2.87; H15 0.06 -2.63 3.12; H16 -1.03 -2.42 4.54; C17 -1.94 -0.01 3.84; H18 -1.85 1.07 3.70; H19 -2.80 -0.36 3.25; H20 -2.11 -0.24 4.91; Al(s) -1.43 1.09 0.03; Al(s) 1.92 -1.27 0.39; Ni(s) 1.17 1.24 -0.10; Ni(s) -0.68 -1.40 -0.21"}}, "run_times": ["a search for a fragment's poses with the learned potential PET-MAD (84 atoms): 597 s on 16 vCPUs (AMD EPYC).", "a search for a step's saddles with the learned potential PET-MAD (84 atoms): 2,041 s on 16 vCPUs (AMD EPYC).", "rev-vdW-DF2 search for a saddle and its ends in our DFT code, with the learned potential PET-MAD choosing the steps (84 atoms): 677 s on 16 vCPUs (AMD EPYC).", "rev-vdW-DF2 relaxation of a slab in our DFT code (64 atoms): 23 s on 16 vCPUs (AMD EPYC).", "rev-vdW-DF2 single point on a slab in our DFT code, with a search for lower electronic states, 3 runs (64 to 84 atoms): 12 to 323 s each on 16 vCPUs (AMD EPYC).", "r²SCAN+rVV10 single point on a slab in our DFT code, with a search for lower electronic states, 2 runs (64 to 84 atoms): 68 to 197 s each on 16 vCPUs (AMD EPYC).", "optB88-vdW single point on a slab in our DFT code, with a search for lower electronic states, 2 runs (64 to 84 atoms): 25 to 48 s each on 16 vCPUs (AMD EPYC).", "RPBE single point on a slab in our DFT code, with a search for lower electronic states, 2 runs (64 to 84 atoms): 17 to 49 s each on 16 vCPUs (AMD EPYC).", "searches for saddles and their ends with a learned potential, and not DFT (84 atoms): 30 s on one shared H100.", "rev-vdW-DF2 force constants of an adsorbate by finite differences in our DFT code, 4 runs (84 atoms): 440 to 488 s each on 16 vCPUs (AMD EPYC)."]}